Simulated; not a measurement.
{"formula": "Fe3NiP4", "space_group": "Pm", "property": "relaxed structure and formation energy", "method": {"name": "r²SCAN", "program": "dft", "known_error": "On magnetic metals in our tests, it missed measured formation enthalpies by 0.08 eV per atom and volumes by 2% on average. Its competing phases and elements may have used any of our builds. Put on one zero, their energies agreed within 0.13 meV per atom in nine of ten, but about one magnetic run in fifty ended in another state."}, "notes": ["A learned potential took the relaxation's first steps, and DFT finished it. No distortion of lower symmetry was looked for, except any that an order of spins or orbitals brings, so the crystal may be unstable against one.", "The hull is built from a list of measured and predicted phases of these elements, in the same method. Most of those were relaxed by a learned potential and then loosely by DFT, which in a few left the potential's cell as it was.", "In our tests the cohesive energies of 22 transition metals missed by 0.4 eV per atom on average, and a compound carries its elements' errors in proportion.", "The states at the Fermi level are averaged over about 0.1 eV.", "A label such as Fe1 counts that element's sites, in the structure's order.", "The formation energy is relative to ferromagnetic bcc Fe, ferromagnetic fcc Ni and black P (measured enthalpies usually start from red P or else from white P, which lies higher).", "Our list of phases has no other structure of this formula, so none was compared.", "The relaxed crystal is itself among the listed phases, one from the Materials Project.", "r²SCAN puts the magnetic metals Cr, Fe and Co too low in energy beside many of their compounds, so one that has been made can seem unstable, most of all where that element is among its competing phases. In our tests, the formation energies of CoSb, Co₂P, Zr₂Co, HfCo₂, FeGe, FeSi and Cr₃Si lay about 0.1 to 0.2 eV per atom above measured ones, but those of Pt's alloys with Cr or Fe (CrPt₃, FePt, FePt₃ and Fe₃Pt) lay about as far below.", "r²SCAN can give a metal moments that are too large, or that the real one lacks, and can choose the wrong order."], "values": {"formation_energy_eV_per_atom": -0.429, "energy_above_hull_meV_per_atom": 32, "cohesive_energy_eV_per_atom": 4.45, "band_gap_eV": 0.0, "states_at_fermi_level_per_eV_per_atom": 0.26, "unenhanced_sommerfeld_coefficient_mJ_per_K2_per_mol_of_atoms": 0.62, "density_g_per_cm3": 6.29, "volume_Å3_per_atom": 11.55, "magnetic_order": "ferrimagnetic", "kind_of_order_is_decided_in_this_method": true, "net_moment_μB_per_formula_unit": 1.62, "dimensions_of_bonding": 3, "is_polar": true, "nearest_neighbours_Å": {"Fe–P": 2.2, "Ni–P": 2.24}, "neighbours": {"Fe1": "6 P at 2.20 to 2.32 Å and 4 Fe (1 at 2.63, 1 at 2.64 and 2 at 2.78 Å) [FeP₆ octahedron, angles 70 to 105°]", "Fe2 and Fe3": "6 P at 2.23 to 2.34 Å, 2 Fe at 2.63 to 2.78 Å and 2 Ni at 2.63 to 2.79 Å [FeP₆ octahedron, angles 70 to 106°]", "Ni": "6 P (1 at 2.24, 2 at 2.28 and 3 at 2.37 Å) and 4 Fe (2 at 2.63 and 2 at 2.79 Å) [NiP₆ octahedron, angles 71 to 105°]", "P1": "4 Fe (1 at 2.23, 2 at 2.27 and 1 at 2.32 Å), 2 Ni at 2.37 Å and 2 P at 2.63 Å", "P2": "4 Fe (1 at 2.20, 1 at 2.33 and 2 at 2.34 Å) and 2 Ni at 2.28 Å", "P3": "5 Fe (1 at 2.23, 2 at 2.28 and 2 at 2.31 Å) and 1 Ni at 2.37 Å", "P4": "1 Ni at 2.24 Å, 5 Fe (2 at 2.27, 1 at 2.33 and 2 at 2.34 Å) and 2 P at 2.63 Å"}, "shortest_distances_of_other_pairs_Å": {"Ni–Ni": 3.13}, "lowest_mixture_of_other_formulas": [{"formula": "FeP", "space_group": "Pnma", "share_of_atoms": 0.7, "formation_energy_eV_per_atom": -0.45, "structure_is_from": "the Materials Project"}, {"formula": "Ni5P4", "space_group": "P6_3mc", "share_of_atoms": 0.225, "formation_energy_eV_per_atom": -0.504, "structure_is_from": "the Materials Project"}, {"formula": "FeP2", "space_group": "Pnnm", "share_of_atoms": 0.075, "formation_energy_eV_per_atom": -0.433, "structure_is_from": "the Materials Project"}], "energy_above_that_mixture_meV_per_atom": 32}, "structure": {"cell": {"a": 5.147, "b": 3.134, "c": 5.726, "beta": 89.98}, "sites": [["Fe", "1a", 0, 0, 0], ["Fe", "1a", 0.5012, 0, 0.8984], ["Fe", "1b", -0.0032, 0.5, 0.4015], ["Ni", "1b", 0.4972, 0.5, 0.4962], ["P", "1a", 0.1873, 0, 0.6309], ["P", "1a", 0.6941, 0, 0.2674], ["P", "1b", 0.2996, 0.5, 0.1232], ["P", "1b", 0.8082, 0.5, 0.7707]], "relaxed_in": "r²SCAN", "before_relaxation": {"source": "a calculated one from the Materials Project", "space_group": "Pm", "cell": {"a": 5.005, "b": 3.226, "c": 5.6, "beta": 90.39}, "sites": [["Fe", "1a", 0, 0, 0], ["Fe", "1a", 0.4985, 0, 0.9067], ["Fe", "1b", 0.0027, 0.5, 0.402], ["Ni", "1b", 0.5024, 0.5, 0.5024], ["P", "1a", 0.1797, 0, 0.6286], ["P", "1a", 0.7012, 0, 0.2738], ["P", "1b", 0.2992, 0.5, 0.1146], ["P", "1b", 0.8166, 0.5, 0.7821]]}}, "notes_on_the_results": {"notes": ["Through its 6 P, Fe1 shares faces with 2 Fe, edges with 6 Fe, and corners with 4 Fe (Fe–P–Fe 125 to 127°) and 8 Ni. Through its 6 P, Fe2 shares faces with 2 Fe, edges with 2 Fe and 4 Ni, and corners with 12 Fe (Fe–P–Fe 124 to 136°). Through its 6 P, Fe3 shares faces with 2 Ni, edges with 6 Fe, and corners with 8 Fe (Fe–P–Fe 124 to 136°) and 4 Ni. Through its 6 P, Ni shares faces with 2 Fe, edges with 4 Fe and 2 Ni, and corners with 12 Fe.", "Its electrons could fill whole bands, but these overlap the next by at least 1.54 eV."]}, "run_times": {"relaxation_and_ground_state": ["r²SCAN single point (8 atoms, 90 k-points, spin-polarised): 99 s on 4 vCPUs (Intel Xeon 6975P-C).", "r²SCAN single point, 3 runs (spin-polarised, light settings): from 35 s (8 atoms, 490 k-points) to 3.6 min (16 atoms, 240 k-points) on 16 vCPUs (AMD EPYC), summing to 4.9 min.", "r²SCAN relaxation (8 atoms, 400 k-points, spin-polarised, 7 steps): 22 s on 16 vCPUs (AMD EPYC).", "r²SCAN relaxation (8 atoms, 400 k-points, 6 steps): 22 s on 4 vCPUs (AMD EPYC 9R45).", "r²SCAN single point, 2 runs (8 atoms): 13 s (90 k-points, spin-polarised) and 17 s (480 k-points, light settings) on 4 vCPUs.", "r²SCAN single point, 40 runs (spin-polarised): from 7 s (8 atoms, 420 k-points, light settings) to 60 s (16 atoms, 240 k-points, light settings) on 16 vCPUs, summing to 16 min.", "r²SCAN single point (8 atoms, 924 k-points, spin-polarised): 33 s on 16 vCPUs (AMD EPYC).", "r²SCAN relaxation, 9 runs (spin-polarised): from 15 s (8 atoms, 384 k-points, 2 steps) to 1.9 min (16 atoms, 192 k-points, 10 steps) on 16 vCPUs (AMD EPYC), summing to 7.4 min.", "r²SCAN relaxation, 2 runs (8 atoms, spin-polarised): 1.8 min (384 k-points, 2 steps) and 4.8 min (360 k-points, 10 steps) on 16 vCPUs (AMD EPYC).", "r²SCAN single point with band energies (8 atoms, 924 k-points, bands at 620 k-points, spin-polarised): 49 s on 16 vCPUs (AMD EPYC).", "Together these used 10 vCPU-hours."]}}